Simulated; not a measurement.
{"formula": "RbCu2Sc3Te6", "space_group": "C2/m", "property": "refractive index and optical absorption", "method": {"name": "r²SCAN+rVV10 by independent particles, moved to HSE06's gap, without excitons, local fields, phonons or spin–orbit coupling", "program": "dft", "known_error": "In our tests on 54 crystals with direct gaps over 1.2 eV, it missed the refractive index measured below the gap by 3% on average, while Abbe numbers were about a quarter too high, and absorption near the edge was often only half the measured."}, "notes": ["If p, d or f levels of Te form a band edge, spin–orbit coupling mixes them, which can brighten a weak or forbidden transition, though not one that parity forbids, and can shrink the spread between polarisations.", "The onsets share the error of HSE06's gap. In our tests on 80 compounds of Cu or Ag, HSE06 missed the measured gap by 0.35 eV on average, and was usually too narrow.", "Coordinates of k are in the reciprocal axes of the conventional cell.", "The remaining notes are on the crystal's structure and ground state.", "r²SCAN+rVV10 puts Cu's and Ag's filled d levels too high, so such a compound's gap is typically 0.6 to 1.1 eV too narrow, and can close.", "With spin–orbit coupling a gap in r²SCAN+rVV10 is usually too narrow, so it needn't be nearer the real one than the gap without."], "caution": "Some of these results are doubtful; see the notes after them.", "values": {"refractive_index_at_long_wavelengths": 3.16, "electronic_permittivity": 9.97, "refractive_index_at_589_nm": 3.85, "refractive_index_at_589_nm_by_polarisation": {"along b": 3.49, "at 4° from c": 3.77, "nearly perpendicular to the bc plane": 4.26}, "birefringence_at_long_wavelengths": 0.164, "birefringence_at_589_nm": 0.77, "abbe_number": null, "onset_of_direct_absorption_at_1_per_μm_eV": 1.14, "onset_above_band_gap_eV": 0.5, "onset_of_direct_absorption_at_10_per_μm_eV": 1.76, "direct_absorption_at_589_nm_per_μm": 25, "efficiency_of_an_ideal_solar_cell_0.5_μm_thick_by_direct_absorption_percent": 13.8}, "structure": {"cell": {"a": 17.707, "b": 4.131, "c": 10.283, "beta": 113.95}, "sites": [["Rb", "2a", 0, 0, 0], ["Cu", "4i", 0.2726, 0, 0.0824], ["Sc", "2c", 0, 0, 0.5], ["Sc", "4i", 0.2873, 0, 0.364], ["Te", "4i", 0.1396, 0, 0.422], ["Te", "4i", 0.3019, 0, 0.8553], ["Te", "4i", 0.4259, 0, 0.2837]], "relaxed_in": "r²SCAN+rVV10", "starting_structure": "a guess, made by putting other elements into another crystal's structure, and relaxing or resizing it with learned potentials"}, "ground_state": {"method": "r²SCAN+rVV10", "program": "dft", "energy_above_hull_meV_per_atom": 0, "magnetic_order": "none"}, "notes_on_the_results": {"notes": ["Every transition is moved up by 0.47 eV, which makes the least direct gap 1.03 eV, as in HSE06. The band gap in HSE06 is 0.64 eV, and without phonons nothing is absorbed between the two.", "The transition across r²SCAN+rVV10's least direct gap, at a point near k = (0.49, 0, 0.13), is weak: its Kane energy 2|p|²/m is 0.03 eV, as a mean over polarisations. The first transition at that point whose mean Kane energy is 1 eV or more lies 1.47 eV higher.", "Some polarisation reaches 1 per μm at 1.09 eV, and at 1.49 eV all of them do, a spread of 0.40 eV. The first polarisation lies along b and the last nearly perpendicular to the ab plane, 90° apart.", "Up to 8 eV, the mean ε₂, smoothed by 0.1 eV, has peaks of 10 at 2.3 eV and 8.0 at 5.3 eV.", "Light of 589 nm lies above the direct gap, so the index there is the real part of a complex one, which we haven't tested and which can change fast with the wavelength. The mean index doesn't rise from 656 nm to 486, where it is 3.85 and 2.98, so it has no Abbe number.", "Sunlight (AM1.5G) offers 61.1 mA/cm² above the band gap of 0.64 eV, of which a film 500 nm thick on a mirror, with no reflection at its front, absorbs 41.7 by direct transitions. With only the radiative loss of a perfect absorber with that gap, a film's efficiency would be 13.8%. With so indirect a gap a real film also absorbs with a phonon's help, as silicon does, and could be far more efficient.", "Spin–orbit coupling, which is left out, narrows the least direct gap by 0.11 eV, and may move the onsets by as much."]}, "run_times": {"this_property": ["HSE06 single point with band energies (12 atoms, 60 k-points, bands at 4 k-points): 51 s on 16 vCPUs (Intel Xeon).", "HSE06 single point (12 atoms, 60 k-points): 38 s on 16 vCPUs (Intel Xeon).", "r²SCAN+rVV10 single point with independent-particle optics (12 atoms, 108 k-points, 164 bands, k·p interpolation between the k-points): 94 s on 16 vCPUs (Intel Xeon).", "r²SCAN+rVV10 single point with independent-particle optics (12 atoms, 108 k-points, 1 k-point for the optics, 35 empty bands): 35 s on 16 vCPUs (Intel Xeon).", "Together these used 58 vCPU-minutes."]}}